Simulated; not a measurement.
{"formula": "Mn6NiGaN2", "space_group": "Fm-3m", "property": "plasma frequency and Fermi velocity", "method": {"name": "r²SCAN", "program": "The DFT code and BoltzTraP2 26.3.1", "known_error": "In our tests on 28 metals, its plasma frequencies missed the measured ones by 13% in the median and were mostly too high, most of all in the magnets Fe and FeSn, at 1.7 and 2.6 times the measured."}, "notes": ["BoltzTraP2 interpolated the bands from 165 irreducible k-points. The sums over the Fermi surface are at 300 K, without spin–orbit coupling. The plasma frequency is Drude's, unscreened. All electrons are taken to have one mean free path λ, which isn't calculated. Correlations that make electrons heavier are left out.", "These are the figures of the magnetic order that is given, and can change much with that order.", "The remaining notes are on the crystal's structure and ground state.", "r²SCAN can give a metal moments that are too large, or that the real one lacks, and can choose the wrong order.", "r²SCAN's large moments on Mn made several metals' volumes over 5% too large in our tests."], "structure": {"cell": {"a": 7.853}, "sites": [["Mn", "24d", 0, 0.25, 0.25], ["Ni", "4a", 0, 0, 0], ["Ga", "4b", 0.5, 0.5, 0.5], ["N", "8c", 0.25, 0.25, 0.25]], "relaxed_in": "r²SCAN", "starting_structure": "a calculated one, made by putting other elements into a structure from the Materials Project or the Crystallography Open Database and relaxing it with the learned potential PET-OMat"}, "values": {"plasma_frequency_eV": 3.0, "rms_fermi_velocity_1e5_m_per_s": 3.81, "resistivity_times_mean_free_path_1e-16_ohm_m2": 23.1, "spin_polarisation_of_current_percent": 38}, "ground_state": {"method": "r²SCAN", "program": "dft", "energy_above_hull_meV_per_atom": 23, "magnetic_order": "ferromagnetic"}, "notes_on_the_results": {"notes": ["The mean plasma frequency is 2.49 eV for the majority spin and 1.67 eV for the minority spin, which add in squares. In these sums the two spins have 0.10 and 0.19 states per eV and atom, with root-mean-square velocities of 5.32 and 2.64 × 10⁵ m/s. With one relaxation time, the current's spin polarisation is 38%, in favour of the majority spin."]}, "run_times": {"this_property": ["r²SCAN single point with band energies, 5 runs (10 atoms, 1,024 k-points, spin-polarised): from 13 s (bands at 35 k-points) to 29 s (bands at 320 k-points) on 16 vCPUs (AMD EPYC), summing to 1.7 min.", "BoltzTraP2, band interpolation and Boltzmann transport, 3 runs (10 atoms): from 6 s (7 bands, 72 irreducible k-points) to 7 s (6 bands, 35 irreducible k-points) on 4 vCPUs (AMD EPYC), summing to 19 s.", "Together these used 28 vCPU-minutes."]}}